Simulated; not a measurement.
{"formula": "CuNiFe2Cr8S16", "space_group": "R3m", "property": "relaxed structure and formation energy", "method": {"name": "r²SCAN", "program": "dft", "known_error": "On compounds other than oxides and halides in our tests, it missed measured formation enthalpies by 0.06 eV per atom and volumes by 1.6% on average. Its competing phases and elements may have used any of our builds. Put on one zero, their energies agreed within 0.13 meV per atom in nine of ten, but about one magnetic run in fifty ended in another state."}, "notes": ["A learned potential took the relaxation's first steps, and DFT finished it. No distortion of lower symmetry was looked for, except any that an order of spins or orbitals brings, so the crystal may be unstable against one.", "The hull is built from a list of measured and predicted phases of these elements, in the same method. Most of those were relaxed by a learned potential and then loosely by DFT, which in a few left the potential's cell as it was.", "In our tests the cohesive energies of 22 transition metals missed by 0.4 eV per atom on average, and a compound carries its elements' errors in proportion.", "A label such as Fe1 counts that element's sites, in the structure's order.", "r²SCAN's large moments can open a gap in a chalcogenide or pnictide of Fe, Co or Ni that is really a metal, as FeSe is, though a real gap may also be over twice as wide.", "r²SCAN can choose the wrong magnetic order, or give one to a crystal that really has none."], "caution": "Some of these results are doubtful; see the notes after them.", "structure": {"cell": {"a": 7.012, "c": 34.177}, "sites": [["Cu", "3a", 0, 0, 0.0004], ["Ni", "3a", 0, 0, 0.5013], ["Fe", "3a", 0, 0, 0.1251], ["Fe", "3a", 0, 0, 0.6253], ["Cr", "3a", 0, 0, 0.3136], ["Cr", "3a", 0, 0, 0.8133], ["Cr", "9b", 0.1637, 0.8363, 0.396], ["Cr", "9b", 0.1639, 0.8361, 0.8954], ["S", "3a", 0, 0, 0.1914], ["S", "3a", 0, 0, 0.4348], ["S", "3a", 0, 0, 0.6919], ["S", "3a", 0, 0, 0.9335], ["S", "9b", 0.1569, 0.8431, 0.2695], ["S", "9b", 0.1567, 0.8433, 0.7697], ["S", "9b", 0.177, 0.823, 0.5214], ["S", "9b", 0.1777, 0.8223, 0.0225]], "relaxed_in": "r²SCAN", "before_relaxation": {"source": "a calculated one from the Materials Project", "space_group": "R3m", "cell": {"a": 6.879, "c": 33.734}, "sites": [["Cu", "3a", 0, 0, 0], ["Ni", "3a", 0, 0, 0.5001], ["Fe", "3a", 0, 0, 0.1251], ["Fe", "3a", 0, 0, 0.6252], ["Cr", "3a", 0, 0, 0.3128], ["Cr", "3a", 0, 0, 0.8137], ["Cr", "9b", 0.1654, 0.8346, 0.3961], ["Cr", "9b", 0.1651, 0.8349, 0.8954], ["S", "3a", 0, 0, 0.1892], ["S", "3a", 0, 0, 0.4353], ["S", "3a", 0, 0, 0.6892], ["S", "3a", 0, 0, 0.9335], ["S", "9b", 0.1625, 0.8375, 0.2702], ["S", "9b", 0.1624, 0.8376, 0.7706], ["S", "9b", 0.1731, 0.8269, 0.5216], ["S", "9b", 0.1772, 0.8228, 0.0224]]}}, "values": {"formation_energy_eV_per_atom": -0.929, "energy_above_hull_meV_per_atom": 0, "cohesive_energy_eV_per_atom": 4.25, "band_gap_eV": 0.15, "density_g_per_cm3": 3.98, "volume_Å3_per_atom": 17.32, "magnetic_order": "ferrimagnetic", "kind_of_order_is_decided_in_this_method": true, "net_moment_μB_per_formula_unit": 13.0, "dimensions_of_bonding": 3, "is_polar": true, "nearest_neighbours_Å": {"Ni–S": 2.26, "Fe–S": 2.27, "Cu–S": 2.29, "Cr–S": 2.37}, "neighbours": {"Cu": "4 S at 2.29 Å [CuS₄ tetrahedron]", "Ni": "4 S (3 at 2.26 and 1 at 2.27 Å) [NiS₄ tetrahedron]", "Fe1 and Fe2": "4 S at 2.27 to 2.28 Å [FeS₄ tetrahedron]", "Cr1, Cr2, Cr3 and Cr4": "6 S at 2.37 to 2.43 Å [CrS₆ octahedron, angles 85 to 94°]", "S1, S3, S5 and S6": "1 Fe at 2.27 to 2.28 Å and 3 Cr at 2.42 to 2.43 Å", "S2 and S7": "1 Ni at 2.26 to 2.27 Å and 3 Cr at 2.37 to 2.39 Å", "S4 and S8": "1 Cu at 2.29 Å and 3 Cr at 2.38 Å"}, "shortest_distances_of_other_pairs_Å": {"Cr–Cr": 3.44}, "lowest_mixture_of_other_formulas": [{"formula": "CuFeCr4S8", "space_group": "F-43m", "share_of_atoms": 0.5, "formation_energy_eV_per_atom": -0.941, "structure_is_from": "the Materials Project"}, {"formula": "NiFeCr4S8", "space_group": "F-43m", "share_of_atoms": 0.5, "formation_energy_eV_per_atom": -0.918, "structure_is_from": "the Materials Project"}], "energy_above_that_mixture_meV_per_atom": 0}, "notes_on_the_results": {"notes": ["Through its 4 S, Cu shares corners with 12 Cr. Through its 4 S, Ni shares corners with 12 Cr. Through its 4 S, each Fe shares corners with 12 Cr. Through its 6 S, each Cr shares edges with 6 Cr, and corners with 0 to 3 Cu, 0 to 3 Ni and 3 Fe.", "The formation energy is relative to fcc Cu, ferromagnetic fcc Ni, ferromagnetic bcc Fe, antiferromagnetic bcc Cr and orthorhombic S₈.", "No other structure of this formula was found to lie lower.", "Whether the band gap is direct is left open, since the calculated cell is nearly 2 copies of a smaller one, whose bands it folds together."]}, "run_times": {"relaxation_and_ground_state": ["The learned potential PET-OMat, first guess at the structure, which DFT may not use (28 atoms): 12 s on 4 vCPUs (AMD EPYC).", "r²SCAN single point (28 atoms, 25 k-points, spin-polarised): 2.4 min on 4 vCPUs (AMD EPYC).", "r²SCAN single point, 50 runs (spin-polarised): from 40 s (28 atoms, 64 k-points, light settings) to 2.9 min (28 atoms, 196 k-points) on 16 vCPUs (AMD EPYC), summing to 66 min.", "r²SCAN relaxation, 3 runs (spin-polarised, 6 steps): from 7.0 min (28 atoms, 108 k-points) to 8.9 min (56 atoms, 49 k-points) on 16 vCPUs (AMD EPYC), summing to 24 min.", "r²SCAN single point (28 atoms, 64 k-points, light settings): 22 s on 4 vCPUs (AMD EPYC).", "r²SCAN single point, 97 runs (spin-polarised): from 15 s to 2.2 min (both of those: 28 atoms, 64 k-points, light settings) on 16 vCPUs, summing to 87 min.", "r²SCAN relaxation, 3 runs (spin-polarised): from 28 s (28 atoms, 32 k-points, 5 steps) to 58 s (56 atoms, 16 k-points, 6 steps) on 16 vCPUs (AMD EPYC), summing to 2.1 min.", "r²SCAN single point with band energies, 2 runs (28 atoms, 108 k-points, spin-polarised): 39 s (bands at 17 k-points) and 48 s (bands at 35 k-points) on 16 vCPUs (AMD EPYC).", "Together these used 48 vCPU-hours."]}}